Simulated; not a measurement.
{"formula": "Ti3MoN4", "space_group": "Pm-3m", "property": "surface energy and work function", "of": {"face": "(3 1 0)", "terminations": ["half a plane of Ti2N2, with TiMoN2 at 0.67 Å beneath it as cut", "half a plane of Ti2N2, with TiMoN2 at 0.67 Å beneath it as cut"]}, "method": {"name": "r²SCAN on a slab", "program": "dft", "known_error": "In our r²SCAN tests, work functions were 0.2 eV too low on average and up to 0.7 (37 faces of 16 crystals), and five elements' mean surface energies within 21% of measurement; compounds' are untested."}, "notes": ["The surface stress is rough: in our test on one face of a metal, it went from 0.8 to 1.9 N/m with the mesh and the thickness.", "The cut leaves half of one plane on each side, and a face that ends in a whole plane can have very different values.", "The cut breaks 24.5 Ti–Mo (3.01 Å), 24.5 Ti–Ti (3.01 Å), 21.0 Ti–N (2.13 Å) and 7.0 Mo–N (2.13 Å) bonds per nm², for the two new faces together.", "The slab's two sides end in the same planes, but their atoms may lie differently, so its energy and stress are their means, and any pair of numbers has one for each.", "The slab is bare and stoichiometric. A learned potential (PET-OMat) chose its cut and starting positions, from which r²SCAN relaxed it, with its middle held. A reconstruction may have been missed, and no other thickness was tried."], "caution": "Some of these results are doubtful; see the notes after them.", "structure": {"cell": {"a": 4.254}, "sites": [["Ti", "3c", 0, 0.5, 0.5], ["Mo", "1a", 0, 0, 0], ["N", "1b", 0.5, 0.5, 0.5], ["N", "3d", 0.5, 0, 0]], "relaxed_in": "r²SCAN", "starting_structure": "an ordered model of a disordered alloy, made by putting other elements into a structure from the Materials Project or the Crystallography Open Database and relaxing it with the learned potential PET-OMat", "slab": {"atoms": 64, "thickness_A": 10.8, "surface_cell": {"a": 4.25, "b": 13.45, "gamma": 90.0}}}, "values": {"mean_surface_energy_J_per_m2": 1.73, "work_function_eV": [3.05, 3.23], "mean_tensile_surface_stress_averaged_over_directions_N_per_m": 2.1, "outer_atoms_move_out_from_slab_middle_A": [{"Ti": -0.16, "N": -0.01}, {"Ti": -0.2, "N": 0.03}]}, "ground_state": {"method": "r²SCAN", "program": "dft", "energy_above_hull_meV_per_atom": 95, "magnetic_order": "none"}, "notes_on_the_results": {"notes": ["Relaxed in a learned potential, the crystal itself gains a little by distorting, which may have lowered this surface energy by up to 0.15 J/m².", "Another cut of this face gives 1.7 J/m², as the mean of its two sides."]}, "run_times": {"this_property": ["The learned potential PET-OMat, first guess at the structure, which DFT may not use (8 atoms): 8 s on 4 vCPUs (AMD EPYC).", "The learned potential PET-OMat, screening and relaxations of candidate slabs, 4 runs (at most 112 atoms): from 24 s (1 face) to 44 s (7 faces) on 16 vCPUs (Intel Xeon), summing to 2.2 min.", "r²SCAN relaxation in a fixed cell, 5 runs (cell with vacuum): from 46 s (32 atoms, 54 k-points, 6 steps) to 1.9 min (64 atoms, 27 k-points, 7 steps) on 16 vCPUs (AMD EPYC), summing to 7.0 min.", "r²SCAN single point, 5 runs (cell with vacuum): from 45 s (32 atoms, 117 k-points) to 1.9 min (64 atoms, 65 k-points) on 16 vCPUs, summing to 6.9 min.", "r²SCAN single point, 3 runs (8 atoms): from 30 s (2,574 k-points) to 32 s (2,730 k-points) on 4 vCPUs (AMD EPYC), summing to 93 s.", "Together these used 4.4 vCPU-hours.", "These runs were for 5 cuts of its faces together."]}}